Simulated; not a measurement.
{"formula": "V2AlC", "space_group": "P6_3/mmc", "property": "relaxed structure and ground state", "method": {"name": "LAK", "program": "VASP 6.6.1", "in_general": "The crystal is relaxed with density functional theory in VASP, a plane-wave PAW code, using LAK, a meta-GGA functional, with spin. DFT starts from a learned potential's guess (PET-MAD or PET-OMat) where that lies near the starting structure, and from the starting structure too where the guess goes far. A few collinear magnetic orders are tried wherever a moment survives, and the relaxation keeps the starting symmetry unless such an order lowers it. All this is at 0 K, for perfectly ordered crystals, without zero-point energy, spin–orbit coupling, a Hubbard U or long-range dispersion forces. VASP gives the energies, forces and stresses, and our own optimiser moves the atoms and the cell, with the stress corrected for the finite cutoff."}, "values": {"volume_Å3_per_atom": 12.02, "density_g_per_cm3": 4.87, "formation_energy_eV_per_atom": -0.513, "band_gap_eV": 0.0, "magnetic_order": "none"}, "structure": {"cell": {"a": 2.898, "c": 13.219}, "sites": [["V", "4f", "1/3", "2/3", 0.5862], ["Al", "2c", "1/3", "2/3", 0.25], ["C", "2a", 0, 0, 0]], "relaxed_in": "LAK", "starting_structure": "a calculated one from the Materials Project", "before_relaxation": {"space_group": "P6_3/mmc", "cell": {"a": 2.888, "c": 13.105}, "sites": [["V", "4f", "1/3", "2/3", 0.5864], ["Al", "2c", "1/3", "2/3", 0.25], ["C", "2a", 0, 0, 0]]}}, "notes_on_the_results": {"notes": ["Relaxed V₂AlC: space group P6_3/mmc, 8 atoms in the primitive cell, 12.02 Å³ per atom, 4.87 g/cm³", "Neighbours: V has 3 C at 2.02 Å, 3 Al at 2.74 Å and 9 V (3 at 2.83 and 6 at 2.90 Å). Al has 6 V at 2.74 Å and 6 Al at 2.90 Å [anticuboctahedron]. C has 6 V at 2.02 Å [CV₆ octahedron].", "Formation energy: −0.513 eV per atom, from bcc V (space group Im-3m, antiferromagnetic in LAK, unlike the real metal), fcc Al (space group Fm-3m) and graphite (space group P6_3/mmc).", "Magnetism: no moments. No lower state came from starting with parallel or opposed spins. The first, coarse run had moments, which died in the relaxation.", "Band gap (LAK): none, so it is a metal. The density of states at the Fermi level, averaged over about 0.1 eV, is 0.58 per eV per atom."]}, "run_times": {"this_calculation": ["VASP, LAK single point, 8 runs (8 atoms): from 1.9 min (363 k-points, light settings) to 3.9 min (363 k-points, spin-polarised, light settings) on 4 vCPUs (AMD EPYC), summing to 25 min.", "VASP, LAK single point, 2 runs (16 atoms, 216 k-points, spin-polarised, light settings): 8.2 to 13 min each on 16 vCPUs.", "The learned potential PET-OMat, finite-difference Hessian to precondition DFT's relaxation, 3 runs (8 atoms): 8 to 10 s each on 4 vCPUs (AMD EPYC), summing to 27 s.", "VASP, LAK relaxation, 3 runs (8 atoms): from 4.9 min to 6.5 min (both of those: 300 k-points, spin-polarised, 4 steps) on 16 vCPUs (AMD EPYC), summing to 17 min.", "VASP, LAK single point with band energies (8 atoms, 588 k-points, bands at 111 k-points): 7.5 min on 4 vCPUs (AMD EPYC).", "Together these used 12 vCPU-hours."]}}